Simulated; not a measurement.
{"step": "NbBr5* → NbBr4* + Br*", "covered_by": "N(CH3)2*, 5 in the cell, or 3.3 a nm²", "face": "NbSi₂(10-12)", "about": "Part of a network of reactions for the thermal atomic layer deposition of NbSi2 on itself. The slab was cut from the crystal at rev-vdW-DF2's lattice (a = 4.810, c = 6.607 Å), and is 7.6 Å thick, with its lowest 52% of atoms held and Si outermost. In rev-vdW-DF2 it had the lowest surface energy, by only 1 to 3%, of 24 endings of 6 low-index faces that aren't polar, each in its smallest cell, at chemical potentials midway between those of the film's equilibria with its two neighbouring solids. In rev-vdW-DF2's tests of this slab with Cl, CO and an adatom, a finer k-mesh than the energies' moved an energy of adsorption by up to 0.006 eV (0.5%), a wider cell (where the site was the same) by 0.01 eV (1.0%), and more held layers by 0.03 eV (2.5%), where the percentages are of those energies' mean size.", "method": "Plane-wave PAW DFT in our DFT code. rev-vdW-DF2 made the structures and vibrations, from starts that learned potentials proposed, and r²SCAN+rVV10, optB88-vdW and RPBE are single points on those structures. optB88-vdW is close kin to rev-vdW-DF2, so their agreement shows little. RPBE has no dispersion, so it binds large fragments too weakly, to the slab and to each other. A star marks what is adsorbed. Energies are electronic, with no zero-point energy unless they say so. PET-MAD ran with D3 dispersion. The slab is Nb27Si60, with its lowest 45 atoms held, in a cell of 1.53 nm² by 25 Å, with a dipole correction. Its k-mesh is 2×2 shifted for structures and 3×3 shifted for energies, which are extrapolated from a Gaussian smearing of 0.2 eV. Each energy had a search for lower electronic states. rev-vdW-DF2's also tested for a magnet, and the other methods have spin only where it found one. In a bond or a structure the slab's atoms are marked (s) and the layer's (l), and z is from the slab's highest atom under the layer alone. Atoms count as bonded within 1.22 times the sum of their covalent radii plus 0.1 Å, and hollows of different stacking aren't told apart. Wavenumbers are with the slab held still, so by the reduced mass the stretch of a bond to one of its atoms is too low, by up to about half where that atom is much the lighter. The layer is held still too, so the stretch of a heavy atom's bond to one of its light atoms can be several times too low. The layer's copies are spectators, and whatever the equation names is added to them. Every structure has that same count, which stay whole on the slab but are arranged anew, and its energy is taken against the layer alone, as its own search arranged it, which needn't be the lowest way. What is added can squeeze the spectators into the rest of a small cell, which can cost more than on a wide face at this coverage. Only a metal atom that is added, bare or in a complex, may bond to spectators, and not if one of its ligands is their like. Any other bond to one counts as another species, and so as another step. Whether such a layer would form, or last at a process's temperature, isn't tested here. Each reactant and product is at its lowest found, in a cell of its own with the whole layer. But NbBr5* was sought by landing the free molecule, so a lower form may lie behind a barrier. A path may pass through such a form, and the values still count from the given one.", "the_layer_alone_in_rev-vdW-DF2": {"copies_by_their_bonds": {"N to 1 Nb and 1 Si": 3, "N to 1 Si": 2}}, "search": "The learned potential PET-MAD began 18 scans and 40 guesses with the bonds half made, tried tops in 64 further arrangements of the spectators, and refined the lowest. A further search put DFT's top on the clean face among the spectators. DFT tried only the lowest few paths, and a lower one may exist. Moves between sites, of the spectators too, are taken to be faster than the step.", "known_errors": ["Against 15 barriers of small molecules on Ru, Rh, Ir and NiAl, derived from measurements (three are those of functionals that match molecular beams, one of them RPBE), the mean absolute error was 0.41 eV (46% of the mean size) in rev-vdW-DF2, 0.50 (55%) in r²SCAN+rVV10, 0.35 (39%) in optB88-vdW and 0.16 (18%) in RPBE. On average rev-vdW-DF2 put the 7 from the gas 0.56 eV (77%) too low, the 5 splittings on the surface 0.29 eV (31%) too low and the 3 recombinations 0.28 eV (22%) too high. In rev-vdW-DF2, 29 differences between them of over 0.2 eV (0.87 on average) were 58% off, and 86% had the right sign. So rev-vdW-DF2 missed our pass mark (0.2 eV and 25%, with differences under 50% off and 85% right in sign). RPBE met it. Trends between faces are barely tested. No measured case had a halogen, a precursor or a large ligand, or was on Mo or a silicide.", "In all 26 whole reactions that were checked against tabulated enthalpies (of metal halides, carbonyls and RuO₄), all four methods put the way from the gaseous precursor to the film too far uphill, by a mean 1.6 to 1.9 eV a molecule (47% to 57% of the mean size). Their spread doesn't show this error, and how it's shared among the steps is unknown.", "That check is of clean faces. Among spectators only two values were checked, water's binding among O on Ru and CO's barrier to burning among O on Rh (with 0.44 of a layer, against the measured 0.5), and the mean absolute error was 0.18 eV (20% of the mean size) in rev-vdW-DF2, 0.33 (37%) in r²SCAN+rVV10, 0.18 (21%) in optB88-vdW and 0.27 (30%) in RPBE. These are too few for a pass.", "A lower arrangement may exist. A fragment that is no step's reactant has seldom had such a start.", "Of 161 random states and tops on covered faces, a search twice as long from another seed found one lower by over 0.1 eV for 29 (18%), by 1.12 eV at most, and only a higher one for 25. It found one for 1 of the 2 that had none.", "In 14 random cases with no spin in the narrower cells, VASP's r²SCAN+rVV10 gave the saddles' heights over their two ends within 0.008 eV of this program's on average (1.0% of their mean size), and 0.04 eV at worst."], "outcome": "The top is a saddle that was converged on DFT's forces, with a negative curvature along its mode. DFT relaxations from its two sides gave the structures before and after it. Those could stop at 0.05 eV/Å, so either may be a shelf and no true minimum.", "top_above_the_reactants_eV": {"covered": {"rev-vdW-DF2": 0.0, "r²SCAN+rVV10": -0.01, "optB88-vdW": -0.01, "RPBE": 0.0, "range": "0.01 eV, of values near zero (0.01 eV without RPBE)"}, "clean": {"rev-vdW-DF2": 0.13, "r²SCAN+rVV10": 0.11, "optB88-vdW": 0.13, "RPBE": 0.12}}, "top_above_the_free_molecule_eV": {"covered": {"rev-vdW-DF2": -2.38, "r²SCAN+rVV10": -2.6, "optB88-vdW": -2.41, "RPBE": 0.63, "range": "3.23 eV, 161% of their mean size (0.22 eV without RPBE)", "signs": "differ, but only by RPBE's"}, "clean": {"rev-vdW-DF2": -2.76, "r²SCAN+rVV10": -2.86, "optB88-vdW": -2.61, "RPBE": -0.96}}, "rise_of_the_top_from_the_clean_face_eV": {"rev-vdW-DF2": 0.38, "r²SCAN+rVV10": 0.26, "optB88-vdW": 0.19, "RPBE": 1.59, "range": "1.40 eV, 231% of their mean size (0.19 eV without RPBE)", "signs": "agree"}, "entrance": "PET-MAD pressed the molecule through the layer onto the slab and lifted it off in several ways, and DFT relaxed only the highest point of the lowest one or two, with the height of its centre held and springs that keep its bonds from stretching far, which can raise it. A point whose layer then moved by over 0.8 Å is passed over, so the easiest way in may be lower. It lay 2.5 Å from the slab, and at -0.18 eV against the free molecule in rev-vdW-DF2. So no clear barrier over the gas was seen, but the potential may hide one further in. In rev-vdW-DF2 it takes 0.9 eV/Å to hold it there, so it's on a steep slope, and the top lies elsewhere. The layer moved by up to 0.6 Å in that relaxation, so a point further in may lie higher.", "rates": {"about": "By transition-state theory, at kT/h over the highest in free energy of the top and the two sides, with no tunnelling, diffusion or count of equivalent paths. Where two fragments meet, a constant is per site, and is to be multiplied by both coverages. The adsorbate's atoms vibrate harmonically on a rigid slab, with imaginary modes and those under 50 cm⁻¹ raised to that, which understates the entropy of what is loosely bound. They leave out the layer's own vibrations and the entropy of its arrangements. The products apart have no energy here, so no rise to them is counted.", "°C": [200, 300, 400], "forward": {"rev-vdW-DF2_zero_point_change_to_the_top_eV": 0.0, "rev-vdW-DF2_prefactor_over_the_top_at_300_°C_per_s": "2.0e+12", "log10_rate_constant_per_s": {"rev-vdW-DF2": [12.3, 12.3, 12.3], "r²SCAN+rVV10": [12.5, 12.5, 12.4], "optB88-vdW": [12.4, 12.4, 12.4], "RPBE": [12.3, 12.3, 12.3], "range": [0.2, 0.2, 0.1], "range_without_RPBE": [0.2, 0.2, 0.1]}}, "from_the_gas": {"about": "Of an ideal gas that is trapped at every collision, and then either leaves or takes this step, on 15 sites a nm². It assumes a free way to where the path begins, which may be a ready hole in the layer, so the real chance may be orders of magnitude lower.", "collisions_per_site_and_s_at_10_Pa": [3600.0, 3300.0, 3100.0], "log10_chance_per_collision_if_the_way_in_is_free": {"rev-vdW-DF2": [0.0, 0.0, 0.0], "r²SCAN+rVV10": [0.0, 0.0, 0.0], "optB88-vdW": [0.0, 0.0, 0.0], "RPBE": [-13.0, -11.7, -10.7], "range": [13.0, 11.7, 10.7], "range_without_RPBE": [0.0, 0.0, 0.0]}}}, "in_rev-vdW-DF2": {"apart": {"NbBr5*": "Nb to 1 Nb and 3 Si; Br to 1 Si; Br to 1 Nb; Br to 1 Nb and 1 Si"}, "along_the_path": {"before": {"eV_against_the_top_on_the_structures_mesh": 0.0, "parting_Nb1–Br4_Å": 2.96, "bonded": "Nb to 1 Nb and 3 Si; Br to 1 Si; Br to 1 Nb; Br to 1 Nb and 1 Si"}, "top": {"eV_against_the_top_on_the_structures_mesh": 0.0, "parting_Nb1–Br4_Å": 3.15, "bonded": "Nb to 1 Nb and 3 Si; Br to 1 Si; Br to 1 Nb and 1 Si (×2)"}, "after": {"eV_against_the_top_on_the_structures_mesh": -0.09, "parting_Nb1–Br4_Å": 3.8, "bonded": "Nb to 1 Nb and 3 Si; Br to 1 Si; Br to 1 Nb and 1 Si (×2)"}}, "at_the_top": {"bonds_to_the_slab_Å": {"Nb1–Si(s)": [2.65, 2.69, 2.86], "Nb1–Nb(s)": [3.37], "Br3–Si(s)": [2.6], "Br4–Nb(s)": [2.75], "Br4–Si(s)": [2.83], "Br6–Nb(s)": [2.77], "Br6–Si(s)": [2.82]}, "own_bonds_Å": {"Nb1–Br2": 2.6, "Nb1–Br3": 2.65, "Nb1–Br4": 3.15, "Nb1–Br5": 2.59, "Nb1–Br6": 2.82}, "bader_charge_e": -1.14, "bader_charges_e": {"Nb1": 1.4, "Br2": -0.51, "Br3": -0.5, "Br4": -0.51, "Br5": -0.53, "Br6": -0.49}, "work_function_eV": {"the_layer_alone": 3.5, "with_it": 4.54}, "wavenumbers_cm-1": "12 49 63 66 70 82 85 91 102 106 109 129 133 146 151 187 213 231", "to_the_nearest_spectators_Å": ["Br6–H(l) 2.56", "Br2–H(l) 2.66", "Br4–H(l) 2.72"], "structure_Å": "Nb1 0.00 0.00 1.29; Br2 -2.23 -0.60 2.48; Br3 0.08 2.41 2.40; Br4 3.01 0.90 1.02; Br5 1.17 -0.61 3.52; Br6 0.01 -2.82 1.19; Nb(s) 0.69 0.99 -1.86; Si(s) -1.67 -0.19 -0.81; Si(s) 1.33 -1.18 -0.68; Si(s) -0.66 2.42 -0.09; Nb(s) 3.75 -0.20 -1.39; Si(s) 4.62 2.31 -0.83; Nb(s) 0.47 -3.78 -1.36; H(l) -0.22 -5.37 1.35; H(l) -2.80 -3.03 1.56; H(l) 3.04 -1.81 1.29"}}, "notes": ["In RPBE the reactant lies above the free molecule at this structure, so barriers and rates from that state mean little there."], "doubts": ["Some of these results are doubtful; see the notes after them."], "notes_on_the_results": {"doubts": ["On PET-MAD 6 of 56 starts of NbBr5* broke up, so it may split where it reaches the slab, as most of those starts put it in a ready hole in the layer. Its state is only the lowest that stayed whole.", "In rev-vdW-DF2 1 of 5 starts of NbBr5* on the clean face didn't stay as they were. The lowest of those became NbBr3* + 2 Br*, 0.40 eV below the given state, which may be short-lived.", "On PET-MAD 44 of 112 starts of NbBr5* on the clean face broke up, so it may split as it lands. Its state is only the lowest that stayed whole.", "On a rigid slab the saddle has no imaginary mode, so its lowest one is left out of the rates."]}, "run_times": ["a search for a fragment's layers with the learned potential PET-MAD (195 atoms): 8,173 s on 16 vCPUs (AMD EPYC).", "anneals by molecular dynamics, and relaxations with a learned potential, and not DFT (132 atoms): 112 s on one shared H100.", "relaxations with a learned potential, and not DFT (132 atoms): 1 s on one shared H100.", "rev-vdW-DF2 relaxation of a slab in our DFT code, 5 runs (132 atoms): 189 to 347 s each on 16 vCPUs (AMD EPYC, Intel Xeon).", "rev-vdW-DF2 single point on a slab in our DFT code, with a search for lower electronic states, 3 runs (132 to 138 atoms): 56 to 715 s each on 16 vCPUs (AMD EPYC, Intel Xeon).", "a search for a fragment's poses with the learned potential PET-MAD (93 atoms): 1,424 s on 16 vCPUs (Intel Xeon).", "a search for a step's saddles with the learned potential PET-MAD, 3 runs (93 to 138 atoms): 818 to 1,774 s each on 16 vCPUs (AMD EPYC, Intel Xeon).", "a search for a fragment's poses among spectators with the learned potential PET-MAD (138 atoms): 1,665 s on 16 vCPUs (Intel Xeon).", "rev-vdW-DF2 search for a saddle and its ends in our DFT code, with the learned potential PET-MAD choosing the steps, 3 runs (138 atoms): 653 to 3,211 s each on 16 vCPUs (Intel Xeon).", "r²SCAN+rVV10 single point on a slab in our DFT code, with a search for lower electronic states, 2 runs (132 to 138 atoms): 257 to 283 s each on 16 vCPUs (AMD EPYC, Intel Xeon).", "optB88-vdW single point on a slab in our DFT code, with a search for lower electronic states, 2 runs (132 to 138 atoms): 144 to 257 s each on 16 vCPUs (AMD EPYC, Intel Xeon).", "RPBE single point on a slab in our DFT code, with a search for lower electronic states, 2 runs (132 to 138 atoms): 64 to 66 s each on 16 vCPUs (AMD EPYC, Intel Xeon).", "rev-vdW-DF2 force constants of an adsorbate by finite differences in our DFT code (138 atoms): 727 s on 16 vCPUs (Intel Xeon)."]}